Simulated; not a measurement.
{"formula": "Pb3(PO4)2", "space_group": "C2/c", "property": "orbital make-up of the electronic states", "method": {"name": "r²SCAN, with Löwdin's projections of the states", "program": "our DFT code", "known_error": "In our tests on 61 crystals, our DFT code and VASP agreed within 0.05 eV on a centre and 1 point on a share nine times in ten, but another choice of orbitals often changes a share by 10 to 60% of itself, and typically moves a centre by 0.1 eV, or by 0.3 for an early metal's d and 0.7 for a metal's p."}, "notes": ["Our DFT code projects the states on free atoms' orbitals, made orthogonal by Löwdin's method, and our own script averages over energy, so counts and shares are approximate.", "A shell's centre is the mean energy of the middle 80% of its filled states, over all its element's atoms, and its marks are the means around their 10% and 90% points. Its count includes its share of the bonds, so a formally empty shell has one too.", "What a shell has below the lowest energy that is counted, as in the 2s bands of N, O and F, is left out, so its count can be short.", "Energies are from the valence-band top, and states are counted down to −12 eV, or −17 for Pb 6s. A shell may have gaps between its marks, so its centre is a mean and needn't be a level. Weight in a distant band can pull a mark far out, and the centre too.", "The shares of the highest filled and the lowest empty state are means over any states that are degenerate with them. Those within 0.3 eV can differ, since a flatter band nearby can outweigh that state.", "The rest of the states lies in shells that aren't named, such as most elements' outer s, or in no orbital, as between the atoms.", "These states are calculated without spin–orbit coupling, which would split Pb 6p.", "The remaining notes are on the crystal's structure and ground state.", "The gap in r²SCAN is typically 20 to 30% too narrow, by our tests.", "With spin–orbit coupling a gap in r²SCAN is usually too narrow, so it needn't be nearer the real one than the gap without."], "structure": {"cell": {"a": 11.008, "b": 8.802, "c": 8.897, "beta": 113.11}, "sites": [["Pb", "4e", 0, 0.0869, 0.25], ["Pb", "8f", 0.1474, 0.4538, 0.9389], ["P", "8f", 0.2133, 0.2017, 0.6994], ["O", "8f", 0.134, 0.3022, 0.2374], ["O", "8f", 0.1589, 0.0817, 0.5612], ["O", "8f", 0.1579, 0.3609, 0.6429], ["O", "8f", 0.1734, 0.157, 0.8429]], "relaxed_in": "r²SCAN", "starting_structure": "a measured one from the Crystallography Open Database"}, "values": {"filled_shells": {"Pb 6s": {"electrons_per_atom": 1.9, "centre_eV": -5.04, "lower_mark_eV": -7.9, "upper_mark_eV": -0.6}, "Pb 6p": {"electrons_per_atom": 0.9, "centre_eV": -3.39, "lower_mark_eV": -6.5, "upper_mark_eV": -1.0}, "P 3p": {"electrons_per_atom": 1.0, "centre_eV": -5.0, "lower_mark_eV": -6.2, "upper_mark_eV": -3.4}, "O 2p": {"electrons_per_atom": 5.0, "centre_eV": -2.79, "lower_mark_eV": -6.3, "upper_mark_eV": -0.7}}, "shares_within_0.3_eV_of_the_valence_band_top_percent": {"O 2p": 76, "Pb 6s": 18, "Pb 6p": 3, "the rest": 2}, "shares_within_0.3_eV_of_the_conduction_band_bottom_percent": {"Pb 6p": 78, "O 2p": 5, "P 3p": 2, "Pb 6s": 1, "the rest": 15}, "shares_of_the_highest_filled_state_percent": {"O 2p": 75, "Pb 6s": 21, "Pb 6p": 2, "the rest": 2}, "shares_of_the_lowest_empty_state_percent": {"Pb 6p": 79, "O 2p": 3, "P 3p": 2, "Pb 6s": 1, "the rest": 16}}, "ground_state": {"method": "r²SCAN", "program": "our DFT code", "energy_above_hull_meV_per_atom": 0, "magnetic_order": "none"}, "run_times": {"this_property": ["Our DFT code, r²SCAN single point with density of states (26 atoms, 48 k-points, 567-point k-mesh for the density of states): 51 s on 16 vCPUs (AMD EPYC)."]}}